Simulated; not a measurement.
{"formula": "Ca3RhPd2", "space_group": "Cmmm", "property": "plasma frequency and Fermi velocity", "method": {"name": "r²SCAN", "program": "The DFT code and BoltzTraP2 26.3.1", "known_error": "In our tests on 28 metals, its plasma frequencies missed the measured ones by 13% in the median and were mostly too high, most of all in the magnets Fe and FeSn, at 1.7 and 2.6 times the measured."}, "notes": ["BoltzTraP2 interpolated the bands from 380 irreducible k-points. The sums over the Fermi surface are at 300 K, without spin–orbit coupling. The plasma frequency is Drude's, unscreened. All electrons are taken to have one mean free path λ, which isn't calculated. Correlations that make electrons heavier are left out."], "values": {"plasma_frequency_eV": 4.11, "rms_fermi_velocity_1e5_m_per_s": 6.0, "resistivity_times_mean_free_path_1e-16_ohm_m2": 19.0, "lowest_plasma_frequency_eV": 3.82, "highest_plasma_frequency_eV": 4.61, "resistivity_times_mean_free_path_along_best_axis_1e-16_ohm_m2": 14.3, "resistivity_times_mean_free_path_along_worst_axis_1e-16_ohm_m2": 22.9}, "structure": {"cell": {"a": 4.919, "b": 14.724, "c": 6.879}, "sites": [["Ca", "4k", 0, 0, 0.2462], ["Ca", "8n", 0, 0.3315, 0.2445], ["Rh", "4i", 0, 0.1661, 0], ["Pd", "2b", 0.5, 0, 0], ["Pd", "2c", 0.5, 0, 0.5], ["Pd", "4j", 0, 0.1653, 0.5]], "relaxed_in": "r²SCAN", "starting_structure": "a calculated one from the Alexandria database"}, "ground_state": {"method": "r²SCAN", "program": "dft", "energy_above_hull_meV_per_atom": 56, "magnetic_order": "none"}, "notes_on_the_results": {"notes": ["The plasma frequency is 4.61 eV along c, 3.83 along a and 3.82 along b, with a root mean square of 4.11. On their own k-mesh, these sums have 0.37 states per eV and atom at the Fermi level.", "The resistivity times λ is 14.3 × 10⁻¹⁶ Ω m² along c, 22.5 along a and 22.9 along b, with a harmonic mean of 19.0."]}, "run_times": {"this_property": ["r²SCAN single point with band energies, 5 runs (12 atoms, 200 k-points): from 10 s (bands at 70 k-points) to 25 s (bands at 320 k-points) on 16 vCPUs (AMD EPYC), summing to 95 s.", "BoltzTraP2, band interpolation and Boltzmann transport, 3 runs (12 atoms, 7 bands): from 5 s (380 irreducible k-points) to 7 s (70 irreducible k-points) on 4 vCPUs (Intel Xeon), summing to 18 s.", "Together these used 27 vCPU-minutes."]}}